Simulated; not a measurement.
{"formula": "TlSnIF2", "space_group": "P2_1/m", "property": "orbital make-up of the electronic states", "method": {"name": "r²SCAN+rVV10, with Löwdin's projections of the states", "program": "our DFT code", "known_error": "In our tests on 61 crystals, our DFT code and VASP agreed within 0.05 eV on a centre and 1 point on a share nine times in ten, but another choice of orbitals often changes a share by 10 to 60% of itself, and typically moves a centre by 0.1 eV, or by 0.3 for an early metal's d and 0.7 for a metal's p."}, "notes": ["Our DFT code projects the states on free atoms' orbitals, made orthogonal by Löwdin's method, and our own script averages over energy, so counts and shares are approximate.", "A shell's centre is the mean energy of the middle 80% of its filled states, over all its element's atoms, and its marks are the means around their 10% and 90% points. Its count includes its share of the bonds, so a formally empty shell has one too.", "Energies are from the valence-band top, and states are counted down to −12 eV, or −17 for Tl 6s and Sn 5s. A shell may have gaps between its marks, so its centre is a mean and needn't be a level. Weight in a distant band can pull a mark far out, and the centre too.", "The shares of the highest filled and the lowest empty state are means over any states that are degenerate with them. Those within 0.3 eV can differ, since a flatter band nearby can outweigh that state.", "The rest of the states lies in shells that aren't named, such as most elements' outer s, or in no orbital, as between the atoms.", "These states are calculated without spin–orbit coupling, which would split I 5p, Sn 5p and Tl 6p.", "The remaining notes are on the crystal's structure and ground state.", "Without spin–orbit coupling, the gap in r²SCAN+rVV10 of a halide of Tl or Pb is typically about 10% too narrow.", "With spin–orbit coupling a gap in r²SCAN+rVV10 is usually too narrow, so it needn't be nearer the real one than the gap without."], "caution": "Some of these results are doubtful; see the notes after them.", "structure": {"cell": {"a": 6.642, "b": 4.383, "c": 9.256, "beta": 101.99}, "sites": [["Tl", "2e", 0.1656, 0.25, 0.4202], ["Sn", "2e", 0.1916, 0.25, 0.9281], ["I", "2e", 0.5924, 0.25, 0.2989], ["F", "2e", 0.9415, 0.25, 0.0551], ["F", "2e", 0.9555, 0.25, 0.7485]], "relaxed_in": "r²SCAN+rVV10", "starting_structure": "a calculated one from the Alexandria database"}, "values": {"filled_shells": {"Tl 6s": {"electrons_per_atom": 1.9, "centre_eV": -3.85, "lower_mark_eV": -5.8, "upper_mark_eV": -0.7}, "Tl 6p": {"electrons_per_atom": 0.8, "centre_eV": -3.79, "lower_mark_eV": -11.2, "upper_mark_eV": -0.9}, "Sn 5s": {"electrons_per_atom": 1.7, "centre_eV": -4.32, "lower_mark_eV": -8.1, "upper_mark_eV": -0.6}, "Sn 5p": {"electrons_per_atom": 1.0, "centre_eV": -3.85, "lower_mark_eV": -7.2, "upper_mark_eV": -1.1}, "I 5p": {"electrons_per_atom": 5.3, "centre_eV": -1.43, "lower_mark_eV": -3.5, "upper_mark_eV": -0.5}, "F 2p": {"electrons_per_atom": 5.6, "centre_eV": -4.9, "lower_mark_eV": -7.0, "upper_mark_eV": -3.3}}, "shares_within_0.3_eV_of_the_valence_band_top_percent": {"I 5p": 65, "Sn 5s": 13, "Tl 6s": 12, "F 2p": 5, "Tl 6p": 3, "Sn 5p": 2, "the rest": 1}, "shares_within_0.3_eV_of_the_conduction_band_bottom_percent": {"Tl 6p": 52, "Sn 5p": 27, "F 2p": 3, "I 5p": 3, "Tl 6s": 2, "Sn 5s": 1, "the rest": 12}, "shares_of_the_highest_filled_state_percent": {"I 5p": 64, "Sn 5s": 16, "Tl 6s": 9, "F 2p": 8, "Sn 5p": 2, "the rest": 1}, "shares_of_the_lowest_empty_state_percent": {"Tl 6p": 55, "Sn 5p": 24, "F 2p": 3, "I 5p": 3, "Tl 6s": 1, "the rest": 13}}, "ground_state": {"method": "r²SCAN+rVV10", "program": "our DFT code", "energy_above_hull_meV_per_atom": 38, "magnetic_order": "none"}, "notes_on_the_results": {"notes": ["What a shell has below the lowest energy that is counted, as in the 2s bands of N, O and F, is left out, so its count can be short. That limit may run through a band here, so the marks and centres of Tl 6p may depend on it.", "The remaining notes are on the crystal's structure and ground state.", "The crystal's relaxation moved far from the starting structure."]}, "run_times": {"this_property": ["Our DFT code, r²SCAN+rVV10 single point with density of states (10 atoms, 72 k-points, 702-point k-mesh for the density of states): 31 s on 16 vCPUs (Intel Xeon)."]}}